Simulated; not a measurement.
{"formula": "Ba2BiUS6", "space_group": "C2/m", "property": "electric field gradients and quadrupole couplings", "method": {"name": "r²SCAN+rVV10", "program": "dft", "known_error": "In our tests on 74 crystals, none a known magnet or with a U, 83 quadrupole couplings lay typically 10% from the measured ones, but small ones can be far off, and in four salts with nearly degenerate d orbitals Fe's Mössbauer splittings were mostly 1.6 to 3 times too large."}, "notes": ["The gradients are for atoms at rest. Vzz is the tensor's principal value of largest size. A coupling is the size of eQVzz/h, for the isotope's tabulated quadrupole moment Q (Stone, IAEA, INDC(NDS)-0833, 2021, and for Bi arXiv:2503.19488). A site's number counts its element's sites in the structure's order. The gradients are calculated with harder PAW data than usual, which can change the gradients at elements other than Bi by about a tenth.", "Spin–orbit coupling is left out, which can move the gradients at and beside Bi and U. In our tests it moved some heavy elements' by next to nothing, and Bi's in Bi₂Se₃ by over half.", "The gradients are those of the magnetic state, whose order, uneven filling of the orbitals or slight distortion can give a site a gradient or an asymmetry that the structure's symmetry forbids. Where it makes a site's atoms differ, the largest is given. An NQR line leaves out the hyperfine field of that order, which would split it.", "The remaining notes are on the crystal's structure and ground state.", "A partly filled 5f shell has several states in r²SCAN, and a calculation can end in one that is up to 0.1 eV per atom above the lowest, with another gap and another ranking of the magnetic orders.", "The ground state's moments on uranium are the spins alone, without the orbital moments that spin–orbit coupling brings. The real moments on uranium, and their order, may be quite different, or they may vanish.", "r²SCAN puts the filled 5f levels of uranium too high and the empty ones too low, so the real gap may be much wider than r²SCAN's.", "The ground state's two gaps alone don't show whether spin–orbit coupling has inverted the bands.", "With spin–orbit coupling a gap in r²SCAN+rVV10 is usually too narrow, unless the bands are inverted, so it needn't be nearer the real one than the gap without.", "r²SCAN+rVV10 can choose the wrong magnetic order, or give one to a crystal that really has none."], "values": {"sites": {"Ba": {"Vzz_1e21_V_per_m2": -6.28, "asymmetry": 0.65, "isotope": "137Ba", "quadrupole_coupling_size_MHz": 35.8, "highest_NQR_line_MHz": 19.1}, "Bi": {"Vzz_1e21_V_per_m2": -2.25, "asymmetry": 0.59, "Vzz_axis": "towards a neighbouring S", "isotope": "209Bi", "quadrupole_coupling_size_MHz": 23.0, "highest_NQR_line_MHz": 3.72}, "U": {"Vzz_1e21_V_per_m2": null}, "S1": {"Vzz_1e21_V_per_m2": 4.8, "asymmetry": 0.46, "isotope": "33S", "quadrupole_coupling_size_MHz": 8.06, "highest_NQR_line_MHz": 4.17}, "S2": {"Vzz_1e21_V_per_m2": 4.82, "asymmetry": 0.11, "isotope": "33S", "quadrupole_coupling_size_MHz": 8.09, "highest_NQR_line_MHz": 4.05}}}, "structure": {"cell": {"a": 12.638, "b": 7.25, "c": 7.485, "beta": 125.57}, "sites": [["Ba", "4i", 0.2495, 0, 0.7356], ["Bi", "2a", 0, 0, 0], ["U", "2d", 0, 0.5, 0.5], ["S", "4i", 0.2588, 0, 0.1608], ["S", "8j", 0.0561, 0.2543, 0.315]], "relaxed_in": "r²SCAN+rVV10", "starting_structure": "a calculated one from the Alexandria database"}, "ground_state": {"method": "r²SCAN+rVV10", "program": "dft", "energy_above_hull_meV_per_atom": 0, "magnetic_order": "antiferromagnetic"}, "notes_on_the_results": {"notes": ["In 10²¹ V/m², Vzz comes out as +5.67 (asymmetry 0.60) at U. That isn't given as a value, since the f shell may be partly filled, and this calculation can't be relied on for which of its orbitals are filled.", "By Löwdin's projections, Bi's p orbital along the axis of Vzz holds 0.71 electrons, and the two across it 0.70 each on average. These counts move charge from anions to cations, so they compare only between sites with like neighbours, and to about 0.03 electron. In our tests an imbalance of under 0.2 electron followed the gradient poorly."]}, "run_times": {"this_property": ["r²SCAN+rVV10 single point with electric field gradients (20 atoms, 72 k-points, spin-polarised, 800 eV cutoff): 2.2 min on 16 vCPUs (Intel Xeon).", "r²SCAN+rVV10 single point (20 atoms, 72 k-points, spin-polarised): 33 s on 16 vCPUs (AMD EPYC).", "Together these used 44 vCPU-minutes."]}}